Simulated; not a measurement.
{"formula": "SeOF2", "space_group": "P2_1", "property": "band gap", "method": {"name": "HSE06, without phonons or spin–orbit coupling, but for the values that name the coupling", "program": "dft", "known_error": "In our tests on crystals other than halides to which it gave 4 to 6 eV, HSE06 missed 14 measured band gaps by 0.4 eV on average, nearly always too narrow, and 28 edges of absorption by as much, either way."}, "notes": ["HSE06's band edges were sought on its k-mesh, at points where the ground state's bands lie at or near their edges, and where its own levels pointed to a narrower gap. So a place that symmetry doesn't fix is usually taken from those bands, and is only rough.", "Coordinates of k are in the reciprocal axes of the conventional cell."], "structure": {"cell": {"a": 5.203, "b": 7.462, "c": 5.721, "beta": 102.7}, "sites": [["Se", "2a", 0.0323, 0, 0.2916], ["Se", "2a", 0.3633, 0.7084, 0.0867], ["O", "2a", 0.1221, 0.7741, 0.2525], ["O", "2a", 0.2002, 0.504, -0.0068], ["F", "2a", 0.1465, 0.7952, 0.7927], ["F", "2a", 0.2289, 0.4013, 0.591], ["F", "2a", 0.2952, 0.0676, 0.123], ["F", "2a", 0.4809, 0.0781, 0.6601]], "relaxed_in": "r²SCAN+rVV10", "starting_structure": "a calculated one from the Alexandria database"}, "values": {"band_gap_eV": 5.93, "gap_type": "indirect", "valence_top_at": "Γ", "conduction_bottom_at": "near k = (0.07, 0, 0.29)", "least_direct_gap_eV": 5.96, "least_direct_gap_at": "Γ", "band_gap_with_spin_orbit_eV": 5.85}, "ground_state": {"method": "r²SCAN+rVV10", "program": "dft", "energy_above_hull_meV_per_atom": 78, "band_gap_eV": 4.83, "magnetic_order": "none"}, "notes_on_the_results": {"notes": ["The gap with spin–orbit coupling is HSE06's, less the 0.08 eV that the coupling takes from the gap in r²SCAN on this structure.", "The remaining notes are on the crystal's structure and ground state.", "The crystal lies 78 meV per atom above another structure of this formula, a measured one (COD 4031233) in space group Pca2_1, made of separate SeOF₂ molecules."]}, "run_times": {"this_property": ["HSE06 single point with band energies (16 atoms, 24 k-points, bands at 6 k-points): 17 s on 16 vCPUs (Intel Xeon).", "r²SCAN single point (16 atoms, 40 k-points): 15 s on 4 vCPUs (Intel Xeon).", "r²SCAN single point (16 atoms, 180 k-points): 10 s on 16 vCPUs (Intel Xeon).", "r²SCAN single point with band energies (16 atoms, 40 k-points, bands at 96 k-points): 29 s on 16 vCPUs (Intel Xeon).", "r²SCAN single point with band energies, 2 runs (16 atoms, 40 k-points): 14 s (bands at 15 k-points) and 35 s (bands at 42 k-points) on 4 vCPUs (Intel Xeon).", "r²SCAN+SOC single point with band energies (16 atoms, 40 k-points, with a search for the band edges over many further k-points): 54 s on 16 vCPUs (Intel Xeon).", "Together these used 34 vCPU-minutes.", "Of these, the runs added for a study of the band edges with spin–orbit coupling (methods run: r²SCAN, r²SCAN+SOC) used 29 vCPU-minutes.", "A calculation may also rest on runs that weren't added for it."]}}